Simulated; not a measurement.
{"series": "Responses to fields and strains: ZrO2 with 1 X on cation sites and 2 Nb on cation sites, in a cell of 32 formula units, stress-free", "what_changes": "the element X", "about": "These values are gathered from the members' own records, and the series may have further members that aren't given here. A pair of members is compared in the methods that have both. The methods disagree on it if two put it in opposite orders, each by more than any stated margin, and it's otherwise too close to tell if one is within that margin. Signs are counted likewise. A percentage is null where the mean size is within the margin. Agreement between methods doesn't show that they're right.", "quantities": [{"quantity": "the polar phase's mean static permittivity", "methods_and_checks": ["DFT, for one domain at 0 K, from structures that the learned potential PET-MAD proposed. Each functional has its own relaxations. Against measurements, the static permittivity of stress-free cells in r²SCAN+rVV10 had errors of −31 to +145% (8 values) in HfO2 and its alloys and −11 to +27% (6 values) in ZrO2 and its alloys."], "members": [{"member": "Mg", "r²SCAN+rVV10": 25.9, "r²SCAN": 26.8, "PBEsol": 27.2, "LDA": 25.3, "HSE06": 25.9}, {"member": "Ca", "r²SCAN+rVV10": 25.9, "r²SCAN": 26.9, "PBEsol": 27.3, "LDA": 25.3, "HSE06": 25.9}, {"member": "Sr", "r²SCAN+rVV10": 26.4, "r²SCAN": 27.4, "PBEsol": 27.7, "LDA": 25.6, "HSE06": 26.5}, {"member": "Ba", "r²SCAN+rVV10": 27.3, "r²SCAN": 28.6, "PBEsol": 28.7, "LDA": 26.4, "HSE06": 27.7}], "agreement": {"margin": 0.3, "all methods": {"on_each_member's_sign": {"agree": 4, "disagree": 0}, "on_each_pair's_order": {"agree": 3, "disagree": 0, "too_close_to_tell": 3}}, "r²SCAN against r²SCAN+rVV10": {"on_each_member's_sign": {"agree": 4, "disagree": 0}, "on_each_pair's_order": {"agree": 5, "disagree": 0, "too_close_to_tell": 1}, "mean_difference": 1.05, "mean_absolute_difference_as_percent_of_the_mean_size": 4.0, "mean_absolute_difference_in_changes_between_members_as_percent_of_their_mean_size": 25.5}, "PBEsol against r²SCAN+rVV10": {"on_each_member's_sign": {"agree": 4, "disagree": 0}, "on_each_pair's_order": {"agree": 5, "disagree": 0, "too_close_to_tell": 1}, "mean_difference": 1.35, "mean_absolute_difference_as_percent_of_the_mean_size": 5.1, "mean_absolute_difference_in_changes_between_members_as_percent_of_their_mean_size": 8.5}, "LDA against r²SCAN+rVV10": {"on_each_member's_sign": {"agree": 4, "disagree": 0}, "on_each_pair's_order": {"agree": 3, "disagree": 0, "too_close_to_tell": 3}, "mean_difference": -0.725, "mean_absolute_difference_as_percent_of_the_mean_size": 2.7, "mean_absolute_difference_in_changes_between_members_as_percent_of_their_mean_size": 23.4}, "HSE06 against r²SCAN+rVV10": {"on_each_member's_sign": {"agree": 4, "disagree": 0}, "on_each_pair's_order": {"agree": 5, "disagree": 0, "too_close_to_tell": 1}, "mean_difference": 0.125, "mean_absolute_difference_as_percent_of_the_mean_size": 0.5, "mean_absolute_difference_in_changes_between_members_as_percent_of_their_mean_size": 27.7}}}, {"quantity": "the polar phase's e33, in C/m²", "methods_and_checks": ["DFT, for one domain at 0 K, from structures that the learned potential PET-MAD proposed. Each functional has its own relaxations. Signs are for an axis along the polarisation, as counted from the fluorite structure. This quantity wasn't checked against measurements in HfO2 or ZrO2."], "members": [{"member": "Mg", "r²SCAN+rVV10": -1.71, "r²SCAN": -1.57, "PBEsol": -1.59, "LDA": -1.8, "HSE06": -1.51}, {"member": "Ca", "r²SCAN+rVV10": -1.65, "r²SCAN": -1.49, "PBEsol": -1.52, "LDA": -1.74, "HSE06": -1.43}, {"member": "Sr", "r²SCAN+rVV10": -1.71, "r²SCAN": -1.56, "PBEsol": -1.57, "LDA": -1.8, "HSE06": -1.5}, {"member": "Ba", "r²SCAN+rVV10": -1.83, "r²SCAN": -1.73, "PBEsol": -1.69, "LDA": -1.9, "HSE06": -1.69}], "agreement": {"margin": 0.015, "all methods": {"on_each_member's_sign": {"agree": 4, "disagree": 0}, "on_each_pair's_order": {"agree": 5, "disagree": 0, "too_close_to_tell": 1}}, "r²SCAN against r²SCAN+rVV10": {"on_each_member's_sign": {"agree": 4, "disagree": 0}, "on_each_pair's_order": {"agree": 5, "disagree": 0, "too_close_to_tell": 1}, "mean_difference": 0.137, "mean_absolute_difference_as_percent_of_the_mean_size": 8.0, "mean_absolute_difference_in_changes_between_members_as_percent_of_their_mean_size": 35.2}, "PBEsol against r²SCAN+rVV10": {"on_each_member's_sign": {"agree": 4, "disagree": 0}, "on_each_pair's_order": {"agree": 5, "disagree": 0, "too_close_to_tell": 1}, "mean_difference": 0.132, "mean_absolute_difference_as_percent_of_the_mean_size": 7.7, "mean_absolute_difference_in_changes_between_members_as_percent_of_their_mean_size": 13.0}, "LDA against r²SCAN+rVV10": {"on_each_member's_sign": {"agree": 4, "disagree": 0}, "on_each_pair's_order": {"agree": 5, "disagree": 0, "too_close_to_tell": 1}, "mean_difference": -0.085, "mean_absolute_difference_as_percent_of_the_mean_size": 4.9, "mean_absolute_difference_in_changes_between_members_as_percent_of_their_mean_size": 11.1}, "HSE06 against r²SCAN+rVV10": {"on_each_member's_sign": {"agree": 4, "disagree": 0}, "on_each_pair's_order": {"agree": 5, "disagree": 0, "too_close_to_tell": 1}, "mean_difference": 0.193, "mean_absolute_difference_as_percent_of_the_mean_size": 11.2, "mean_absolute_difference_in_changes_between_members_as_percent_of_their_mean_size": 46.3}}}, {"quantity": "the polar phase's d33 with its plane clamped, in pm/V", "methods_and_checks": ["DFT, for one domain at 0 K, from structures that the learned potential PET-MAD proposed. Each functional has its own relaxations. Signs are for an axis along the polarisation, as counted from the fluorite structure. This quantity wasn't checked against measurements in HfO2 or ZrO2."], "members": [{"member": "Mg", "r²SCAN+rVV10": -4.65, "r²SCAN": -4.22, "PBEsol": -4.46, "LDA": -4.9, "HSE06": -3.9}, {"member": "Ca", "r²SCAN+rVV10": -4.53, "r²SCAN": -4.06, "PBEsol": -4.33, "LDA": -4.8, "HSE06": -3.74}, {"member": "Sr", "r²SCAN+rVV10": -4.83, "r²SCAN": -4.35, "PBEsol": -4.57, "LDA": -5.08, "HSE06": -4.01}, {"member": "Ba", "r²SCAN+rVV10": -5.42, "r²SCAN": -5.05, "PBEsol": -5.14, "LDA": -5.66, "HSE06": -4.73}], "agreement": {"margin": 0.05, "all methods": {"on_each_member's_sign": {"agree": 4, "disagree": 0}, "on_each_pair's_order": {"agree": 6, "disagree": 0}}, "r²SCAN against r²SCAN+rVV10": {"on_each_member's_sign": {"agree": 4, "disagree": 0}, "on_each_pair's_order": {"agree": 6, "disagree": 0}, "mean_difference": 0.438, "mean_absolute_difference_as_percent_of_the_mean_size": 9.0, "mean_absolute_difference_in_changes_between_members_as_percent_of_their_mean_size": 13.0}, "PBEsol against r²SCAN+rVV10": {"on_each_member's_sign": {"agree": 4, "disagree": 0}, "on_each_pair's_order": {"agree": 6, "disagree": 0}, "mean_difference": 0.233, "mean_absolute_difference_as_percent_of_the_mean_size": 4.8, "mean_absolute_difference_in_changes_between_members_as_percent_of_their_mean_size": 11.6}, "LDA against r²SCAN+rVV10": {"on_each_member's_sign": {"agree": 4, "disagree": 0}, "on_each_pair's_order": {"agree": 6, "disagree": 0}, "mean_difference": -0.252, "mean_absolute_difference_as_percent_of_the_mean_size": 5.2, "mean_absolute_difference_in_changes_between_members_as_percent_of_their_mean_size": 3.2}, "HSE06 against r²SCAN+rVV10": {"on_each_member's_sign": {"agree": 4, "disagree": 0}, "on_each_pair's_order": {"agree": 6, "disagree": 0}, "mean_difference": 0.763, "mean_absolute_difference_as_percent_of_the_mean_size": 15.7, "mean_absolute_difference_in_changes_between_members_as_percent_of_their_mean_size": 15.1}}}, {"quantity": "the tetragonal phase's mean static permittivity", "methods_and_checks": ["DFT, for one domain at 0 K, from structures that the learned potential PET-MAD proposed. Each functional has its own relaxations. Against measurements, the static permittivity of stress-free cells in r²SCAN+rVV10 had errors of −31 to +145% (8 values) in HfO2 and its alloys and −11 to +27% (6 values) in ZrO2 and its alloys."], "members": [{"member": "Mg", "r²SCAN+rVV10": 51.7, "r²SCAN": 60.2, "PBEsol": 55.2, "LDA": 41.4, "HSE06": 56.8}, {"member": "Ca", "r²SCAN+rVV10": 43.8, "r²SCAN": 52.7, "PBEsol": 46.0, "LDA": 37.4, "HSE06": 48.9}, {"member": "Sr", "note": "In HSE06 the tetragonal cell has distorted with the cell's own period, and only 69% of the Hf and Zr that could have eight bonds keep them. That can halve its permittivity. The other methods are in a less distorted form.", "r²SCAN+rVV10": 42.8, "r²SCAN": 53.4, "PBEsol": 46.2, "LDA": 38.2, "HSE06": 41.2}, {"member": "Ba", "note": "In r²SCAN+rVV10, r²SCAN, PBEsol and HSE06 the tetragonal cell has distorted with the cell's own period, and only 66 to 79% of the Hf and Zr that could have eight bonds keep them. That can halve its permittivity. The other methods are in a less distorted form. In r²SCAN+rVV10 the tetragonal cell would deform if it were wholly free, so its permittivity is only that of a held cell. The other methods weren't tested for that.", "PBEsol": 43.7, "LDA": 40.5, "HSE06": 43.0}]}, {"quantity": "the monoclinic phase's mean static permittivity", "methods_and_checks": ["DFT, for one domain at 0 K, from structures that the learned potential PET-MAD proposed. Each functional has its own relaxations. Against measurements, the static permittivity of stress-free cells in r²SCAN+rVV10 had errors of −31 to +145% (8 values) in HfO2 and its alloys and −11 to +27% (6 values) in ZrO2 and its alloys."], "members": [{"member": "Mg", "r²SCAN+rVV10": 20.7, "r²SCAN": 21.0, "PBEsol": 21.5, "LDA": 20.3, "HSE06": 20.2}, {"member": "Ca", "r²SCAN+rVV10": 20.7, "r²SCAN": 21.1, "PBEsol": 21.5, "LDA": 20.3, "HSE06": 20.2}, {"member": "Sr", "r²SCAN+rVV10": 21.0, "r²SCAN": 21.4, "PBEsol": 21.9, "LDA": 20.5, "HSE06": 20.6}, {"member": "Ba", "r²SCAN+rVV10": 21.6, "r²SCAN": 22.2, "PBEsol": 22.5, "LDA": 21.0, "HSE06": 21.7}], "agreement": {"margin": 0.2, "all methods": {"on_each_member's_sign": {"agree": 4, "disagree": 0}, "on_each_pair's_order": {"agree": 3, "disagree": 0, "too_close_to_tell": 3}}, "r²SCAN against r²SCAN+rVV10": {"on_each_member's_sign": {"agree": 4, "disagree": 0}, "on_each_pair's_order": {"agree": 5, "disagree": 0, "too_close_to_tell": 1}, "mean_difference": 0.425, "mean_absolute_difference_as_percent_of_the_mean_size": 2.0, "mean_absolute_difference_in_changes_between_members_as_percent_of_their_mean_size": 30.0}, "PBEsol against r²SCAN+rVV10": {"on_each_member's_sign": {"agree": 4, "disagree": 0}, "on_each_pair's_order": {"agree": 5, "disagree": 0, "too_close_to_tell": 1}, "mean_difference": 0.85, "mean_absolute_difference_as_percent_of_the_mean_size": 4.0, "mean_absolute_difference_in_changes_between_members_as_percent_of_their_mean_size": 13.3}, "LDA against r²SCAN+rVV10": {"on_each_member's_sign": {"agree": 4, "disagree": 0}, "on_each_pair's_order": {"agree": 3, "disagree": 0, "too_close_to_tell": 3}, "mean_difference": -0.475, "mean_absolute_difference_as_percent_of_the_mean_size": 2.3, "mean_absolute_difference_in_changes_between_members_as_percent_of_their_mean_size": 23.3}, "HSE06 against r²SCAN+rVV10": {"on_each_member's_sign": {"agree": 4, "disagree": 0}, "on_each_pair's_order": {"agree": 5, "disagree": 0, "too_close_to_tell": 1}, "mean_difference": -0.325, "mean_absolute_difference_as_percent_of_the_mean_size": 1.8, "mean_absolute_difference_in_changes_between_members_as_percent_of_their_mean_size": 63.3}}}]}